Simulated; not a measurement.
{"material": "amorphous Al₀.₇Zr₀.₃O₁.₂N₀.₃ on Ge", "family": "amorphous insulators on silicon, germanium and other cubic channels", "design": {"channel": "Ge", "host": "Al", "guest": "Zr", "share": 0.3, "nitrogen": 0.2}, "what": "one cell of amorphous Al₀.₇Zr₀.₃O₁.₂N₀.₃", "formula": "Al32Zr14N14O55", "method": "Quenched from the melt with the learned potential PET-MAD, which also gave the vibrations, and relaxed with its cell in r²SCAN (our DFT code). The gap with vibrations is from one snapshot, so its difference from the gap at rest is noisy. A gap is at Γ. It passes over one filled level for every 20 anions, and up to as many empty ones that are spread over fewer than ten atoms. The optical permittivity is from r²SCAN in VASP.", "check_against_measurements": {"summary": "This method failed its check, against internal photoemission from one group on 12 channels and photoemission from seven groups on silicon. Between channels, a change in the insulator's conduction edge over the channel's valence edge was 0.68 eV off (root mean square), where 0.5 was allowed and predicting no change gives 0.70. A change of insulator was 0.69 eV off for electrons, against 0.64, and 0.87 for holes, against 0.92. Without silica, both were about twice as far off as predicting no change. Against internal photoemission, the conduction edges of insulators other than silica lay 0.5 eV too low on silicon, on average, and 0.5 eV too high on germanium. Barriers for holes were 0.7 eV too high on average, and Al₂O₃'s and HfO₂'s on silicon 0.9 to 2.3 eV too high. Nine of the alloy channels weren't compared, SiGe among them. The channel's gap, which the barrier for electrons subtracts, is unchecked, as are the density, the permittivity and the bonds.", "properties": {}}, "caveats": ["By our own rule, a cell is partly crystallised if its cations' strongest Bragg peak is over half a perfect crystal's. Glassy ones have 0.15 to 0.4 of it, and some lie between.", "The hybrid's gaps of these glasses can miss those of real films by about 2 eV either way. Silica's is 9.9 eV against a measured 8.9 (Afanas'ev and Stesmans, 2000)."], "quench_ps": 14.1, "partly_crystallised": false, "density_g_cm3": 3.857, "optical_permittivity_zz": 3.78, "gap_ev": {"r2scan": 3.62, "hse06": 4.504, "dielectric_dependent_pbe0": 5.384, "dielectric_dependent_pbe0_with_vibrations": 5.266}, "cations": {"Al": {"anions_around": 4.375, "median_bond_angstrom": 1.819}, "Zr": {"anions_around": 6.571, "median_bond_angstrom": 2.166}}, "largest_force_left_ev_angstrom": 0.056, "structure_from_learned_potential": {"lattice_angstrom": [[11.198, 0.0, 0.0], [0.0, 11.198, 0.0], [0.0, 0.0, 11.198]], "sites_fractional": [["Al", 0.8695, 0.1304, 0.5573], ["O", 0.2297, 0.3046, 0.2259], ["O", 0.6532, 0.4067, 0.399], ["O", 0.7935, 0.6264, 0.2782], ["O", 0.3612, 0.7642, 0.6496], ["O", 0.0238, 0.4706, 0.8858], ["Al", 0.8138, 0.0002, 0.8157], ["Al", 0.2108, 0.5229, 0.6821], ["O", 0.1486, 0.8618, 0.8654], ["Zr", 0.0955, 0.4796, 0.4247], ["N", 0.2266, 0.2064, 0.6814], ["O", 0.4311, 0.1691, 0.8892], ["Zr", 0.5249, 0.3935, 0.0589], ["Zr", 0.3179, 0.548, 0.9224], ["Zr", 0.7818, 0.8134, 0.2785], ["O", 0.8191, 0.43, 0.7526], ["O", 0.9472, 0.8667, 0.2375], ["Zr", 0.4015, 0.8389, 0.1252], ["O", 0.5407, 0.9098, 0.0265], ["O", 0.4185, 0.862, 0.4597], ["Al", 0.2174, 0.6474, 0.2025], ["Al", 0.7353, 0.6142, 0.0864], ["N", 0.7613, 0.5531, 0.5441], ["O", 0.2244, 0.7515, 0.3473], ["Al", 0.766, 0.3945, 0.6091], ["Al", 0.0175, 0.5732, 0.9946], ["O", 0.4684, 0.0757, 0.5743], ["N", 0.683, 0.8276, 0.4741], ["O", 0.3776, 0.6471, 0.1606], ["O", 0.8057, 0.8385, 0.7995], ["O", 0.3551, 0.5292, 0.5996], ["O", 0.9764, 0.7153, 0.9353], ["O", 0.3255, 0.9511, 0.7607], ["O", 0.7193, 0.9789, 0.2132], ["Al", 0.1544, 0.2095, 0.3251], ["Al", 0.9408, 0.5329, 0.2272], ["O", 0.7801, 0.2159, 0.1931], ["O", 0.7738, 0.0549, 0.6657], ["O", 0.9549, 0.7632, 0.4481], ["Al", 0.0619, 0.79, 0.3328], ["Al", 0.7692, 0.5131, 0.3902], ["O", 0.9467, 0.6494, 0.6985], ["Zr", 0.523, 0.4863, 0.543], ["O", 0.0697, 0.8399, 0.6668], ["N", 0.4244, 0.3356, 0.4582], ["N", 0.1466, 0.6105, 0.5415], ["Al", 0.5145, 0.6182, 0.2393], ["Al", 0.0295, 0.7187, 0.5751], ["O", 0.9144, 0.2056, 0.0183], ["O", 0.7393, 0.6142, 0.9187], ["Al", 0.3924, 0.9288, 0.6131], ["Al", 0.0918, 0.2685, 0.6037], ["Al", 0.9605, 0.4907, 0.7507], ["Zr", 0.6357, 0.9961, 0.5604], ["O", 0.0662, 0.4214, 0.6505], ["Al", 0.04, 0.1278, 0.9543], ["N", 0.7198, 0.0486, 0.9454], ["O", 0.8879, 0.5573, 0.0851], ["Al", 0.2788, 0.7896, 0.793], ["Al", 0.0333, 0.9982, 0.2196], ["Al", 0.6914, 0.9332, 0.0607], ["O", 0.8511, 0.2825, 0.5517], ["Al", 0.277, 0.956, 0.3819], ["O", 0.3649, 0.9401, 0.2512], ["O", 0.163, 0.546, 0.0708], ["O", 0.0592, 0.6326, 0.2649], ["O", 0.1757, 0.092, 0.8739], ["N", 0.1468, 0.3076, 0.4544], ["O", 0.2715, 0.4235, 0.796], ["N", 0.5537, 0.9043, 0.7051], ["N", 0.5975, 0.632, 0.6975], ["O", 0.3292, 0.9557, 0.9992], ["N", 0.1942, 0.645, 0.7976], ["O", 0.071, 0.0098, 0.0684], ["O", 0.9182, 0.4614, 0.3676], ["O", 0.2745, 0.1202, 0.3721], ["Al", 0.5007, 0.7506, 0.7442], ["N", 0.4868, 0.622, 0.4082], ["Zr", 0.3178, 0.6762, 0.484], ["Zr", 0.2718, 0.2512, 0.8651], ["Zr", 0.1357, 0.0188, 0.7139], ["O", 0.4083, 0.7422, 0.8761], ["O", 0.8104, 0.0579, 0.4314], ["Zr", 0.6451, 0.4916, 0.8193], ["Zr", 0.746, 0.7113, 0.622], ["O", 0.0201, 0.1535, 0.2559], ["O", 0.6024, 0.1481, 0.3756], ["O", 0.0172, 0.39, 0.1759], ["O", 0.2083, 0.7879, 0.1074], ["O", 0.3225, 0.3873, 0.0236], ["O", 0.615, 0.3816, 0.6616], ["O", 0.02, 0.1237, 0.601], ["O", 0.2568, 0.5173, 0.3282], ["Al", 0.7558, 0.1936, 0.0137], ["Al", 0.0564, 0.7431, 0.8018], ["O", 0.5672, 0.7741, 0.2478], ["N", 0.7618, 0.7837, 0.0815], ["Zr", 0.3331, 0.1883, 0.5319], ["N", 0.6093, 0.5299, 0.144], ["Al", 0.9338, 0.2562, 0.1667], ["O", 0.1336, 0.2611, 0.9934], ["Al", 0.1789, 0.9102, 0.0102], ["Al", 0.3381, 0.3778, 0.3175], ["Al", 0.8218, 0.7507, 0.9291], ["Al", 0.5523, 0.2931, 0.3598], ["N", 0.4923, 0.4983, 0.9096], ["O", 0.668, 0.3194, 0.9774], ["O", 0.9648, 0.0481, 0.831], ["O", 0.1243, 0.9439, 0.3328], ["Al", 0.5423, 0.7805, 0.405], ["Zr", 0.4669, 0.9981, 0.8821], ["O", 0.469, 0.3401, 0.231], ["Al", 0.733, 0.1081, 0.3032], ["Al", 0.1709, 0.3756, 0.0955], ["O", 0.2507, 0.9811, 0.5486]]}, "structure_after_r2scan": {"lattice_angstrom": [[11.323, -0.135, -0.133], [-0.135, 10.917, -0.037], [-0.133, -0.037, 11.206]], "sites_fractional": [["Al", 0.8683, 0.1188, 0.5437], ["O", 0.2257, 0.3072, 0.2268], ["O", 0.6475, 0.41, 0.395], ["O", 0.7952, 0.6323, 0.2836], ["O", 0.3599, 0.7638, 0.6537], ["O", 0.0155, 0.4637, 0.8932], ["Al", 0.812, 0.0002, 0.808], ["Al", 0.2094, 0.5164, 0.6798], ["O", 0.1524, 0.8579, 0.8698], ["Zr", 0.0988, 0.4761, 0.4105], ["N", 0.2249, 0.1987, 0.6835], ["O", 0.4344, 0.1793, 0.8992], ["Zr", 0.5214, 0.3891, 0.0547], ["Zr", 0.3204, 0.5515, 0.9212], ["Zr", 0.78, 0.826, 0.2915], ["O", 0.8182, 0.4141, 0.7513], ["O", 0.943, 0.8617, 0.2342], ["Zr", 0.4048, 0.8491, 0.1323], ["O", 0.5411, 0.9172, 0.0314], ["O", 0.4521, 0.869, 0.4818], ["Al", 0.2184, 0.6528, 0.1974], ["Al", 0.7309, 0.6163, 0.0815], ["N", 0.7607, 0.5457, 0.548], ["O", 0.2249, 0.7727, 0.3663], ["Al", 0.7616, 0.3826, 0.6073], ["Al", 0.0113, 0.5698, 0.0006], ["O", 0.466, 0.0857, 0.5882], ["N", 0.6929, 0.8231, 0.4829], ["O", 0.3785, 0.6551, 0.1615], ["O", 0.8065, 0.8336, 0.7937], ["O", 0.3546, 0.5245, 0.5983], ["O", 0.9767, 0.713, 0.9345], ["O", 0.3237, 0.9553, 0.7641], ["O", 0.7204, 0.9835, 0.2056], ["Al", 0.1522, 0.2064, 0.3237], ["Al", 0.9341, 0.5492, 0.2322], ["O", 0.7792, 0.2251, 0.1863], ["O", 0.7733, 0.0473, 0.6551], ["O", 0.9598, 0.7648, 0.4492], ["Al", 0.0605, 0.7969, 0.3345], ["Al", 0.7702, 0.5122, 0.3928], ["O", 0.9513, 0.6403, 0.6983], ["Zr", 0.525, 0.4854, 0.5421], ["O", 0.0739, 0.8351, 0.6688], ["N", 0.4234, 0.3337, 0.4535], ["N", 0.1472, 0.6019, 0.5376], ["Al", 0.5159, 0.62, 0.2381], ["Al", 0.0318, 0.7108, 0.5744], ["O", 0.9134, 0.2117, 0.0151], ["O", 0.7404, 0.607, 0.9131], ["Al", 0.3893, 0.932, 0.6192], ["Al", 0.0934, 0.2633, 0.6041], ["Al", 0.9589, 0.4789, 0.754], ["Zr", 0.6198, 0.9867, 0.5704], ["O", 0.0657, 0.4115, 0.661], ["Al", 0.0363, 0.1314, 0.9533], ["N", 0.7189, 0.0501, 0.9362], ["O", 0.8817, 0.5577, 0.0878], ["Al", 0.2787, 0.7905, 0.7948], ["Al", 0.0209, 0.0005, 0.2123], ["Al", 0.6939, 0.9331, 0.0545], ["O", 0.8352, 0.2711, 0.536], ["Al", 0.2666, 0.9528, 0.3785], ["O", 0.3765, 0.9388, 0.2696], ["O", 0.1633, 0.5526, 0.0683], ["O", 0.0644, 0.642, 0.2627], ["O", 0.1732, 0.0886, 0.8806], ["N", 0.1454, 0.3048, 0.4557], ["O", 0.2722, 0.4205, 0.7966], ["N", 0.5504, 0.9081, 0.72], ["N", 0.5945, 0.628, 0.6942], ["O", 0.3328, 0.9655, 0.0061], ["N", 0.1957, 0.6407, 0.7957], ["O", 0.0657, 0.0102, 0.0649], ["O", 0.9181, 0.4648, 0.3669], ["O", 0.2743, 0.1217, 0.3686], ["Al", 0.4999, 0.7456, 0.7486], ["N", 0.4834, 0.6205, 0.406], ["Zr", 0.3214, 0.6743, 0.4876], ["Zr", 0.2723, 0.2502, 0.871], ["Zr", 0.1307, 0.0176, 0.7176], ["O", 0.4075, 0.7411, 0.8788], ["O", 0.83, 0.0454, 0.4069], ["Zr", 0.6446, 0.4756, 0.8199], ["Zr", 0.7482, 0.7064, 0.6282], ["O", 0.0161, 0.1595, 0.2488], ["O", 0.611, 0.1466, 0.3756], ["O", 0.0207, 0.4018, 0.1783], ["O", 0.212, 0.7994, 0.1153], ["O", 0.322, 0.3925, 0.0286], ["O", 0.612, 0.3712, 0.6583], ["O", 0.0157, 0.1183, 0.5982], ["O", 0.2595, 0.5242, 0.3222], ["Al", 0.7565, 0.1992, 0.007], ["Al", 0.0593, 0.7355, 0.8038], ["O", 0.5779, 0.7768, 0.255], ["N", 0.7606, 0.7848, 0.073], ["Zr", 0.3294, 0.1867, 0.5321], ["N", 0.6054, 0.5316, 0.1406], ["Al", 0.9324, 0.2665, 0.1639], ["O", 0.1327, 0.2652, 0.9925], ["Al", 0.1823, 0.9208, 0.0108], ["Al", 0.3413, 0.3798, 0.313], ["Al", 0.8242, 0.7488, 0.9266], ["Al", 0.5493, 0.2886, 0.3576], ["N", 0.4918, 0.4936, 0.9049], ["O", 0.6671, 0.3249, 0.9683], ["O", 0.9628, 0.0502, 0.8274], ["O", 0.1177, 0.9555, 0.3241], ["Al", 0.5515, 0.7767, 0.4113], ["Zr", 0.4711, 0.0044, 0.8861], ["O", 0.4662, 0.3351, 0.2272], ["Al", 0.7375, 0.1137, 0.2989], ["Al", 0.1702, 0.3815, 0.0966], ["O", 0.2556, 0.9762, 0.5421]]}, "run_times": ["r²SCAN and HSE06 on the channel's crystal in our DFT code (8 atoms): 44 s on 16 vCPUs (Intel Xeon).", "melt, quench and vibrations of the glass with PET-MAD, 6 runs (115 atoms): 2,243 to 3,361 s each on 4 vCPUs (AMD EPYC).", "r²SCAN relaxation of the glass in our DFT code, 6 runs (115 atoms): 124 to 427 s each on 16 vCPUs (AMD EPYC).", "levels of the glass in our DFT code, once with HSE06 and twice with dielectric-dependent PBE0, 6 runs (115 atoms): 169 to 324 s each on 16 vCPUs (AMD EPYC, Intel Xeon).", "melt and quench of the insulator on the channel with PET-MAD, 10 runs (245 atoms): 569 to 1,751 s each on 16 vCPUs (AMD EPYC, Intel Xeon).", "r²SCAN relaxation of the stack in our DFT code, 10 runs (245 atoms): 228 to 1,145 s each on 16 vCPUs (AMD EPYC, Intel Xeon)."]}